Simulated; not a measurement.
{"formula": "MnVO4", "space_group": "Cmcm", "property": "lattice thermal conductivity", "of": {"temperature_K": 300}, "method": {"name": "harmonic phonons by finite displacements in r²SCAN+U", "program": "Our DFT code for the forces and phonopy 4.13 for the interpolation, with our own scripts for the force constants and sums", "known_error": "In our tests of r²SCAN, 11 of 136 crystals with a measured structure had an imaginary mode, and in 7 crystals whose lowest mode was at 20i to 73i cm⁻¹, VASP's lay within 9 cm⁻¹ of it."}, "notes": ["Wavevectors q are in the reciprocal axes of the conventional cell.", "The remaining notes are on the crystal's structure and ground state.", "In our tests on oxides, the gap in r²SCAN with a U missed measured ones by 0.5 eV on average, and was about as often too wide as too narrow.", "r²SCAN+U can choose the wrong magnetic order, or give one to a crystal that really has none."], "caution": "Some of these results are doubtful; see the notes after them.", "values": {"conductivity_W_per_m_K": null}, "structure": {"cell": {"a": 5.591, "b": 8.122, "c": 6.339}, "sites": [["Mn", "4a", 0, 0, 0], ["V", "4c", 0, 0.3521, 0.25], ["O", "8f", 0, 0.2286, 0.0365], ["O", "8g", 0.2425, 0.9739, 0.25]], "relaxed_in": "r²SCAN+U (U = 1.7 eV on Mn and 1 eV on V)", "starting_structure": "a calculated one from the Materials Project"}, "ground_state": {"method": "r²SCAN+U", "program": "our DFT code", "energy_above_hull_meV_per_atom": 19, "magnetic_order": "antiferromagnetic"}, "notes_on_the_results": {"notes": ["No conductivity was calculated, since the Boltzmann equation needs every phonon to be real.", "There are imaginary modes at 5 of the 6 wavevectors that were calculated. The lowest calculated mode is 213i cm⁻¹ at q = (1/2, 1/2, 0). It has 86% of its kinetic energy on O and 14% on V, and moves the atoms mostly along c. O moves furthest. So the crystal would distort at 0 K, unless zero-point motion prevents it. Heat can make such a structure stable, which harmonic phonons can't show.", "The remaining notes are on the crystal's structure and ground state.", "Another structure of this formula, one from the Materials Project in space group Imma, lies 13 meV per atom below the crystal."]}, "run_times": {"this_property": ["Our DFT code, r²SCAN+U single point, 55 runs (spin-polarised): from 18 s (24 atoms, 192 k-points) to 1.8 min (48 atoms, 96 k-points) on 16 vCPUs, summing to 64 min.", "Our DFT code, PBEsol+U single point, 4 runs (24 atoms, spin-polarised): from 11 s (24 k-points, light settings) to 18 s (36 k-points) on 4 vCPUs (AMD EPYC), summing to 55 s.", "Our DFT code, PBEsol+U single point, 2 runs (24 atoms, spin-polarised): 8 s (144 k-points) and 13 s (192 k-points) on 16 vCPUs (AMD EPYC).", "Our DFT code, PBEsol+U search for the lowest filling of the orbitals, 2 runs (24 atoms, 12 k-points, spin-polarised, light settings): 8 to 10 s each on 4 vCPUs (AMD EPYC).", "Our DFT code, PBEsol+U relaxation (24 atoms, 72 k-points, spin-polarised, 6 steps): 9 s on 16 vCPUs (AMD EPYC).", "Our DFT code, PBEsol+U single point with band energies, 3 runs (24 atoms, 144 k-points, spin-polarised): from 8 s (bands at 7 k-points) to 19 s (bands at 114 k-points) on 16 vCPUs, summing to 38 s.", "Our DFT code, PBEsol+U DFPT permittivity and Born charges with their ground state (24 atoms, 144 k-points, further k-points of its own for the field's response, spin-polarised): 73 s on 16 vCPUs (AMD EPYC).", "phonopy, phonon spectrum and thermal properties from given force constants (12 atoms): 3 s on 4 vCPUs (AMD EPYC).", "phonopy, phonon density of states from given force constants (12 atoms): 2 s on 4 vCPUs (AMD EPYC).", "Together these used 18 vCPU-hours."]}}